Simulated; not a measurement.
{"formula": "LaCuMgSe3", "space_group": "P2_1/m", "property": "Bader charges", "method": {"name": "r²SCAN, with Bader's analysis of the density", "program": "our DFT code", "known_error": "In our tests on over 100 crystals, our DFT code's and VASP's mean charges of an element differed by 0.01 e in the median, and by about 0.3 e at most, in perchlorates, where our DFT code's match a calculation with all the electrons."}, "notes": ["Sites are numbered by element in the order of the structure's list, and are given only where an element's atoms differ by 0.05 e or more.", "A Bader charge is not an oxidation state: in a salt it's usually smaller, and in an alloy it also counts how the atoms share the space.", "Our own script averages the atoms' charges, and gives any maximum of the density on a bond between two like atoms of a non-metal or metalloid to those atoms.", "The remaining notes are on the crystal's structure and ground state.", "r²SCAN puts Cu's and Ag's filled d levels too high, so such a compound's gap is typically 0.6 to 1.1 eV too narrow, and can close."], "values": {"mean_charges_e": {"La": 1.83, "Cu": 0.29, "Mg": 1.69, "Se": -1.27}, "charges_of_unlike_sites_e": {"Se1": -1.31, "Se2": -1.46, "Se3": -1.03}, "mean_basin_volumes_Å3": {"La": 21.7, "Cu": 13.1, "Mg": 6.1, "Se": 32.4}}, "structure": {"cell": {"a": 8.068, "b": 4.011, "c": 8.76, "beta": 103.18}, "sites": [["La", "2e", 0.1872, 0.25, 0.2431], ["Cu", "2e", 0.0754, 0.25, 0.577], ["Mg", "2e", 0.6607, 0.25, 0.1537], ["Se", "2e", 0.1022, 0.25, 0.8629], ["Se", "2e", 0.5688, 0.25, 0.8414], ["Se", "2e", 0.7611, 0.25, 0.478]], "relaxed_in": "r²SCAN", "starting_structure": "a calculated one from the Alexandria database"}, "ground_state": {"method": "r²SCAN", "program": "our DFT code", "energy_above_hull_meV_per_atom": 12, "magnetic_order": "none"}, "run_times": {"this_property": ["Our DFT code, r²SCAN single point with Bader charges (12 atoms, 150 k-points): 41 s on 4 vCPUs (AMD EPYC)."]}}